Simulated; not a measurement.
{"formula": "Sr3Ca2Au", "space_group": "Immm", "property": "Bader charges", "method": {"name": "r²SCAN, with Bader's analysis of the density", "program": "our DFT code", "known_error": "In our tests on over 100 crystals, our DFT code's and VASP's mean charges of an element differed by 0.01 e in the median, and by about 0.3 e at most, in perchlorates, where our DFT code's match a calculation with all the electrons."}, "notes": ["Sites are numbered by element in the order of the structure's list, and are given only where an element's atoms differ by 0.05 e or more.", "A Bader charge is not an oxidation state: in a salt it's usually smaller, and in an alloy it also counts how the atoms share the space.", "Our own script averages the atoms' charges, and gives any maximum of the density on a bond between two like atoms of a non-metal or metalloid to those atoms.", "Electrons between the atoms, as in an electride, count as an atom's unless the density has a maximum there.", "The values leave out spin–orbit coupling."], "values": {"mean_charges_e": {"Sr": 1.03, "Ca": -0.48, "Au": -2.14}, "charges_of_unlike_sites_e": {"Sr1": 0.95, "Sr2": 1.07}, "mean_basin_volumes_Å3": {"Sr": 31.4, "Ca": 62.2, "Au": 53.5}}, "structure": {"cell": {"a": 4.242, "b": 6.061, "c": 21.162}, "sites": [["Sr", "2a", 0, 0, 0], ["Sr", "4i", 0, 0, 0.3931], ["Ca", "4i", 0, 0, 0.2049], ["Au", "2d", 0.5, 0, 0.5]], "relaxed_in": "r²SCAN", "starting_structure": "a calculated one from the Alexandria database"}, "ground_state": {"method": "r²SCAN", "program": "our DFT code", "energy_above_hull_meV_per_atom": 69, "magnetic_order": "none"}, "run_times": {"this_property": ["Our DFT code, r²SCAN single point with Bader charges (6 atoms, 336 k-points): 32 s on 4 vCPUs (Intel Xeon)."]}}